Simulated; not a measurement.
{"formula": "Y3CuGe2", "space_group": "Pnma", "property": "plasma frequency and Fermi velocity", "method": {"name": "r²SCAN", "program": "The DFT code and BoltzTraP2 26.3.1", "known_error": "In our tests on 28 metals, its plasma frequencies missed the measured ones by 13% in the median and were mostly too high, most of all in the magnets Fe and FeSn, at 1.7 and 2.6 times the measured."}, "notes": ["BoltzTraP2 interpolated the bands from 192 irreducible k-points. The sums over the Fermi surface are at 300 K, without spin–orbit coupling. The plasma frequency is Drude's, unscreened. All electrons are taken to have one mean free path λ, which isn't calculated. Correlations that make electrons heavier are left out."], "structure": {"cell": {"a": 11.349, "b": 4.187, "c": 11.515}, "sites": [["Y", "4c", 0.0607, 0.25, 0.1242], ["Y", "4c", 0.2117, 0.25, 0.8022], ["Y", "4c", 0.3773, 0.25, 0.0599], ["Cu", "4c", 0.133, 0.25, 0.3624], ["Ge", "4c", 0.3096, 0.25, 0.4943], ["Ge", "4c", 0.479, 0.25, 0.8158]], "relaxed_in": "r²SCAN", "starting_structure": "a calculated one from the Alexandria database"}, "values": {"plasma_frequency_eV": 1.4, "rms_fermi_velocity_1e5_m_per_s": 1.77, "resistivity_times_mean_free_path_1e-16_ohm_m2": 47.6, "lowest_plasma_frequency_eV": 1.01, "highest_plasma_frequency_eV": 1.6, "resistivity_times_mean_free_path_along_best_axis_1e-16_ohm_m2": 37.4, "resistivity_times_mean_free_path_along_worst_axis_1e-16_ohm_m2": 86.6}, "ground_state": {"method": "r²SCAN", "program": "dft", "energy_above_hull_meV_per_atom": 11, "magnetic_order": "none"}, "notes_on_the_results": {"notes": ["The plasma frequency is 1.60 eV along a, 1.52 along b and 1.01 along c, with a root mean square of 1.40. On their own k-mesh, these sums have 0.55 states per eV and atom at the Fermi level.", "The resistivity times λ is 37.4 × 10⁻¹⁶ Ω m² along a, 40.3 along b and 86.6 along c, with a harmonic mean of 47.6."]}, "run_times": {"this_property": ["r²SCAN single point with band energies, 5 runs (24 atoms, 90 k-points): from 23 s (bands at 36 k-points) to 2.1 min (bands at 320 k-points) on 16 vCPUs (Intel Xeon), summing to 6.8 min.", "BoltzTraP2, band interpolation and Boltzmann transport, 3 runs (24 atoms): from 2 s (14 bands, 192 irreducible k-points) to 3 s (12 bands, 78 irreducible k-points) on 4 vCPUs (AMD EPYC), summing to 8 s.", "Together these used 1.8 vCPU-hours."]}}